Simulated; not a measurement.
{"material": "amorphous Ge₄₉Si₈Te₂₉Se₁₄", "nominal_atomic_percent": {"Ge": 49.0, "Se": 14.0, "Si": 8.0, "Te": 29.0}, "how_its_cells_were_made": "A learned potential (a NEP) cooled 6 melts of about 100 atoms (starting temperature 1200 K) at 0.7 K/ps, under 0.3 GPa, and another, PET-MAD, annealed them. VASP, in r²SCAN+rVV10 without spin, then relaxed each glass's atoms and volume at 0 K. The melts were cooled under a load, which was chosen to bring six trial glasses near their measured densities. So fast a quench leaves more disorder than a real glass has, and the composition may really crystallise or unmix.", "cell": "Number 1 of 6. One cell's values scatter about the glass's.", "atoms_in_the_cell": {"Ge": 49, "Se": 14, "Si": 8, "Te": 29}, "structure": {"method": "A learned potential's quench, last relaxed in r²SCAN+rVV10 by our DFT code.", "cubic_cell_side_angstrom": 14.218, "positions_angstrom": {"Ge": [[6.85, 0.07, 3.67], [12.92, 1.37, 11.32], [13.33, 6.83, 4.38], [11.99, 5.19, 5.64], [10.58, 5.02, 9.45], [4.2, 12.89, 6.94], [9.6, 5.8, 5.93], [2.1, 6.55, 11.58], [10.49, 7.47, 9.94], [5.5, 11.84, 8.79], [10.06, 8.96, 14.01], [10.79, 14.18, 5.27], [6.6, 4.1, 3.04], [11.48, 1.21, 13.31], [1.79, 7.35, 9.3], [3.46, 6.12, 8.03], [4.57, 12.24, 11.08], [0.87, 5.51, 0.67], [6.13, 1.86, 9.86], [7.67, 11.46, 5.87], [13.62, 1.63, 6.85], [8.39, 5.8, 3.7], [9.68, 0.02, 10.15], [0.5, 11.15, 7.81], [7.26, 9.01, 5.59], [12.53, 8.5, 2.67], [8.25, 12.72, 12.01], [9.07, 0.83, 12.79], [11.45, 0.7, 7.59], [12.49, 12.48, 2.42], [13.2, 11.94, 12.87], [12.93, 13.82, 0.31], [4.61, 9.59, 8.82], [6.03, 4.25, 13.07], [1.58, 0.61, 6.05], [6.19, 13.75, 1.26], [0.48, 3.01, 10.61], [4.01, 4.75, 11.55], [8.88, 12.96, 4.3], [2.02, 8.74, 12.92], [0.16, 2.97, 3.41], [0.13, 3.56, 8.21], [0.02, 9.82, 13.98], [7.96, 11.95, 8.4], [14.15, 3.11, 0.95], [2.3, 12.78, 11.95], [12.63, 5.3, 8.0], [13.36, 13.24, 10.65], [10.01, 8.93, 2.75]], "Se": [[7.33, 10.81, 13.44], [10.79, 1.98, 3.96], [4.74, 5.51, 3.65], [1.59, 10.4, 11.13], [8.85, 4.51, 7.75], [5.43, 8.5, 10.86], [0.68, 0.96, 0.06], [1.97, 1.49, 3.86], [12.83, 13.06, 4.7], [3.21, 4.74, 0.43], [3.75, 0.97, 7.2], [5.57, 12.42, 4.93], [10.73, 9.44, 5.24], [11.18, 2.11, 9.84]], "Si": [[6.13, 2.93, 0.92], [2.24, 9.7, 8.99], [13.83, 7.33, 8.32], [9.31, 8.14, 6.44], [3.84, 9.86, 13.98], [5.44, 10.31, 12.3], [4.5, 6.29, 1.49], [12.59, 2.92, 5.02]], "Te": [[2.87, 2.37, 11.41], [12.71, 8.89, 9.99], [3.72, 8.65, 2.0], [11.63, 3.46, 0.28], [0.36, 8.4, 6.12], [3.04, 12.11, 0.45], [2.28, 4.15, 6.82], [9.83, 12.06, 2.04], [5.95, 0.03, 11.99], [1.16, 5.45, 3.48], [8.25, 1.49, 1.09], [5.48, 5.19, 9.39], [7.26, 8.23, 3.15], [14.09, 5.2, 11.93], [10.8, 11.07, 12.41], [6.58, 2.34, 4.98], [8.59, 8.84, 8.73], [6.56, 6.58, 14.19], [11.48, 12.56, 8.84], [4.72, 8.12, 6.61], [7.99, 0.59, 8.17], [9.48, 7.0, 12.27], [1.25, 13.45, 9.19], [12.54, 7.82, 0.0], [0.21, 10.42, 2.34], [8.0, 3.27, 11.54], [1.96, 12.13, 5.68], [4.25, 1.39, 1.21], [10.43, 6.12, 2.2]]}}, "density": {"method": "The volume that VASP's r²SCAN+rVV10 gave after the learned potential's quench.", "known_error": "It was about 4% under the measured density in 32 chalcogenide glasses and films.", "g_per_cm3": 4.96}, "thermal_conductivity": {"method": "Calculated by the harmonic theory of Allen and Feldman, in r²SCAN+rVV10 without spin, by our plane-wave PAW DFT code. That relaxed the cell's atoms again at its volume, to 0.003 eV/Å, and found its force constants by perturbation theory, at 300 eV and Γ. They were interpolated to 4×4×4 wavevectors. The long-ranged forces of the Born charges are left out in this cell, where the filled and empty levels at that k-point, which may be a defect's, lie within 0.5 eV, and the levels there are smeared by 0.05 eV. A mode's diffusivity sums its couplings to the others by the heat flux, and we gave that sum's delta function a Gaussian's standard deviation of 0.41 meV, which is four spacings of the lower half of the modes. The modes have Bose–Einstein statistics, and the structure is frozen at every temperature. Anharmonicity, the long free paths of sound waves, any electrons' heat and a film's interfaces are left out.", "known_error": "It usually reads low, and it failed its check on changes. For about 35 chalcogenide glasses and films at room temperature, it gave a median of about 0.75 of the measured value, and 0.6 to 1.15 for eight in ten. Most bulk selenides read about 0.7, as did Ge₂Sb₂Te₅, the best-measured film, while one laboratory's films and two Te-rich glasses mostly read high. It followed the changes among bulk Ge–Ga–Se glasses, but among like tellurides it did worse than assuming none. Other temperatures are unchecked, and many such glasses soften or crystallise below 600 K.", "at_300_k_w_per_m_k": 0.174, "along_x_y_and_z_at_300_k_w_per_m_k": [0.165, 0.18, 0.179], "by_temperature_w_per_m_k": {"100 K": 0.157, "150 K": 0.167, "200 K": 0.171, "250 K": 0.173, "300 K": 0.174, "400 K": 0.176, "500 K": 0.176, "600 K": 0.176}}, "run_times": ["r²SCAN+rVV10 relaxation, perturbation theory and Allen–Feldman sums in our DFT code (100 atoms): 816 s on 16 vCPUs (AMD EPYC)."]}